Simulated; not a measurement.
{"formula": "Ba3Ca5", "space_group": "R-3m", "property": "orbital make-up of the electronic states", "method": {"name": "r²SCAN, with Löwdin's projections of the states", "program": "our DFT code", "known_error": "In our tests on 61 crystals, our DFT code and VASP agreed within 0.05 eV on a centre and 1 point on a share nine times in ten, but another choice of orbitals often changes a share by 10 to 60% of itself, and typically moves a centre by 0.1 eV, or by 0.3 for an early metal's d and 0.7 for a metal's p."}, "notes": ["Our DFT code projects the states on free atoms' orbitals, made orthogonal by Löwdin's method, and our own script averages over energy, so counts and shares are approximate.", "A shell's centre is the mean energy of the middle 80% of its filled states, over all its element's atoms, and its marks are the means around their 10% and 90% points. Its count includes its share of the bonds, so a formally empty shell has one too.", "Energies are from the Fermi level, and states are counted down to −17 eV. A shell may have gaps between its marks, so its centre is a mean and needn't be a level. Weight in a distant band can pull a mark far out, and the centre too.", "Densities of states are of both spins, and are converged to about 5%, except beside narrow peaks and in dips. Those at the Fermi level are averaged over about 0.1 eV, so beside a steep edge they take in its tail.", "The rest of the states lies in shells that aren't named, such as most elements' outer s, or in no orbital, as between the atoms. Most metals' empty p shells aren't projected on, so their neighbours' counts and shares take in part of that weight.", "The empty d shells of Ba and Ca are projected on for the shares, and not for the counts.", "The d shells of Ba and Ca are wide enough to take in part of the neighbours' states, so their weight at the Fermi level can be too high.", "These states are calculated without spin–orbit coupling, which would split Ba 5p."], "caution": "The crystal's structure or ground state is in some doubt; see the notes after the results.", "structure": {"cell": {"a": 4.149, "c": 81.591}, "sites": [["Ba", "3a", 0, 0, 0], ["Ba", "6c", 0, 0, 0.3805], ["Ca", "3b", 0, 0, 0.5], ["Ca", "6c", 0, 0, 0.1279], ["Ca", "6c", 0, 0, 0.2442]], "relaxed_in": "r²SCAN", "starting_structure": "a calculated one from the Alexandria database"}, "values": {"filled_shells": {"Ba 5p": {"electrons_per_atom": 6.0, "centre_eV": -14.47, "lower_mark_eV": -14.8, "upper_mark_eV": -14.3}}, "states_at_the_fermi_level_per_eV_per_atom": 0.84, "mean_states_per_eV_per_atom_in_ranges_from_the_fermi_level": {"−1.5 to 0 eV": 0.93, "−0.3 to 0 eV": 0.94, "0 to 0.3 eV": 0.79, "0 to 1.5 eV": 1.49}, "shares_at_the_fermi_level_percent": {"Ba 5d": 43, "Ca 3d": 36, "the rest": 21}, "states_at_the_fermi_level_per_eV_per_atom_of_its_element": {"Ba 5d": 0.97, "Ca 3d": 0.48}}, "ground_state": {"method": "r²SCAN", "program": "our DFT code", "energy_above_hull_meV_per_atom": 36, "magnetic_order": "antiferromagnetic"}, "repeats": [{"of": "the analysis of the shells", "report": ["VASP has no result, since this run didn't finish."]}, {"of": "the analysis of the Fermi level", "report": ["VASP has no result, since this run didn't finish."]}], "notes_on_the_results": {"notes": ["Within 1.5 eV of the Fermi level the density of states, per eV and atom and averaged over about 0.1 eV, is highest (2.62) at the upper end of that range. Within 1.5 eV of the Fermi level it is lowest (0.54) at the lower end of that range.", "The remaining notes are on the crystal's structure and ground state.", "Another structure of this formula, one from Alexandria in space group P4mm, lies 24 meV per atom below the crystal.", "DFT often gives a metal weak moments that the real one lacks, so this one's may not be real."]}, "run_times": {"this_property": ["Our DFT code, r²SCAN single point with density of states, 2 runs (16 atoms, 10×10×10 k-mesh, 18×18×18 k-mesh for the density of states, spin-polarised): 24 to 31 min each on 32 vCPUs (Intel Xeon).", "Of these, the runs added for the analysis of the shells (methods run: r²SCAN) used 13 vCPU-hours.", "Of these, the runs added for the analysis of the Fermi level (methods run: r²SCAN) used 16 vCPU-hours.", "A calculation may also rest on runs that weren't added for it."]}}